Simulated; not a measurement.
{"material": "I4/mcm TiSb₂(112) on Pm-3m ZrIr₃(111)", "family": "joints between two conductors", "design": {"substrate": "ZrIr3", "film": "TiSb2", "fit": 1}, "method": "One abrupt interface between two stoichiometric slabs in vacuum, at 0 K, with the film strained to the substrate. Indices are on the axes of each space group's standard setting. Each crystal was relaxed beforehand in r²SCAN+rVV10 in VASP. The learned potential PET-MAD ranked its faces and endings, and with D3 chose the arrangement, and but for magnetic metals and some other magnets set the film's thinning and inner displacements and each slab's far face, which DFT holds as they are. r²SCAN+rVV10 in our DFT code (PAW, 480 eV, dipole correction) relaxed up to 6 Å on each side of the interface, and the same atoms of each slab alone, for up to three pairs of endings. The values are those of the pair with the highest work of separation less the cost of its two cuts, which is the potential's less what the bare slabs gain in DFT.", "check_against_measurements": {"summary": "The works were compared with published values for 30 pairs. The 6 pairs of solid elements, whose values rest on estimated surface energies, were 0.27 J/m² off (root mean square), but the 24 of a metal on a carbide, nitride or boride, mostly measured as liquid drops and then raised by 28% (the median by which the solid metals' calculated surface energies exceed their liquids' measured surface tensions), were 1.3 J/m² too high on average, and their differences hardly beat predicting none (1.15 against 1.26 J/m²). The work functions of 41 faces, nearly all of elements, were 0.31 eV off, and 0.11 eV too low on average. Works between other compounds, and the distance, are unchecked. About a fifth of the library was added after this comparison: most of its magnets, ordered alloys and semimetals, every crystal of over 24 atoms, and those with Pr, Nd or a noble gas.", "properties": {"work of separation": {"bar": "missed, with an error in a change of 1.18 J/m², against a bar of 0.45 and 1.44 for predicting no change", "least_change_taken_as_resolved": "1.45 J/m²"}, "contact potential": {"bar": "missed, with an error in a change of 0.41 eV, against a bar of 0.30 and 0.82 for predicting no change", "least_change_taken_as_resolved": "0.45 eV"}}}, "warnings": ["Nothing tests how far the two crystals would react in time, or whether this interface could be grown. Other faces, endings or oxygen contents can give very different values."], "substrate": {"formula": "ZrIr3", "space_group": "Pm-3m", "lattice_lengths_A": [3.943, 3.943, 3.943], "face": "(111)", "cells_in_the_ending": 1, "outer_planes_before_relaxing": "ZrIr₃, ZrIr₃ at 2.3 Å", "on_the_relaxed_bare_face": "each element's outermost atom lies at a depth of 0.0 Å for Zr and 0.1 Å for Ir", "bare_work_function_eV": 4.8}, "film": {"formula": "TiSb2", "space_group": "I4/mcm", "lattice_lengths_A": [6.677, 6.677, 5.785], "face": "(112)", "cells_in_the_ending": 1, "outer_planes_before_relaxing": "Sb, Ti₂Sb₂ at 0.7 Å, Sb at 1.5 Å, Sb at 2.5 Å", "on_the_relaxed_bare_face": "each element's outermost atom lies at a depth of 0.0 Å for Sb and 0.8 Å for Ti", "note": "The lattice lengths are the unstrained crystal's, and the bare levels the strained film's.", "bare_work_function_eV": 4.55}, "fit": "1 cell of TiSb₂(112) on 2 of ZrIr₃(111), with [11-1] along [10-1], in 53.8 Å² and 78 atoms; the film is strained by +2.3% and +0.7% in the plane and −1.0% along its normal", "values": {"work_of_separation_J_per_m2": 3.46, "shortest_distance_across_A": 2.54, "contact_potential_eV": -0.26}, "standard_errors": {}, "definitions": {"work_of_separation_J_per_m2": "The energy to part the interface into two relaxed slabs, with the film still strained.", "shortest_distance_across_A": "The shortest distance between an atom of the substrate and one of the film.", "contact_potential_eV": "The film's work function less the substrate's, on the bare faces that join."}, "search": ["the learned potential PET-MAD, with D3's dispersion, relaxed 32 placings of 3 pairs of endings, and has a work of separation of 3.74 J/m² for this one", "ZrIr₃ ends, before relaxing and in one cell of its face, in ZrIr₃, ZrIr₃ at 2.3 Å", "TiSb₂ ends, before relaxing and in one cell of its face, in Sb, Ti₂Sb₂ at 0.7 Å, Sb at 1.5 Å, Sb at 2.5 Å"], "other_endings": ["in the same DFT with TiSb₂ ending in TiSb, Sb at 0.7 Å, Sb at 1.7 Å, Ti₂Sb₂ at 2.5 Å (the cut goes through a plane of Ti₂Sb₂, and leaves it partly filled, with TiSb), which ranks 0.59 J/m² behind: contact potential −0.54 eV and work of separation 2.87 J/m², with a bare work function of 4.27 eV for TiSb₂ and Ti–Ir nearest across (its joined cell's furthest atom, of Sb, moved 1.70 Å; less sure, for a rearranged joined cell)", "in the same DFT with TiSb₂ ending in Sb, Sb at 1.0 Å, Ti₂Sb₂ at 1.7 Å, Sb at 2.5 Å, which ranks 0.64 J/m² behind: contact potential −0.37 eV and work of separation 2.87 J/m², with a bare work function of 4.44 eV for TiSb₂ and Ti–Ir nearest across (its joined cell's furthest atom, of Ti, moved 1.92 Å; less sure, for a rearranged joined cell)"], "bonding": "shortest distance across 2.54 Å (Ti–Ir, the film's atom first); contacts within 1.17 times their covalent radii and 0.7 Å of both atoms' shortest: Ti–Ir 9.3 per nm² at 2.54–3.05 Å, Sb–Ir 14.9 per nm² at 2.60–3.03 Å, Sb–Zr 3.7 per nm² at 2.88–3.45 Å", "structure": {"cell_A": [[5.576, 0.0, 0.0], [0.0, 9.658, 0.0], [0.0, 0.0, 38.4]], "symbols": "Zr Ir Ir Ir Zr Ir Ir Ir Zr Ir Ir Ir Zr Ir Ir Ir Zr Ir Ir Ir Zr Ir Ir Ir Zr Ir Ir Ir Zr Ir Ir Ir Zr Ir Ir Ir Zr Ir Ir Ir Zr Ir Ir Ir Zr Ir Ir Ir Sb Ti Ti Sb Sb Sb Sb Ti Ti Sb Sb Sb Sb Ti Ti Sb Sb Sb Sb Ti Ti Sb Sb Sb Sb Ti Ti Sb Sb Sb", "substrate_atoms": 48, "positions_from_the_learned_potential_A": [[2.79, 1.61, 7.11], [4.18, 4.02, 7.11], [0.0, 1.61, 7.11], [1.39, 4.02, 7.11], [5.57, 3.22, 9.3], [4.18, 0.81, 9.32], [2.79, 3.21, 9.32], [1.4, 0.81, 9.32], [5.58, 0.0, 11.6], [1.39, 2.41, 11.6], [2.79, 0.0, 11.6], [4.18, 2.41, 11.6], [2.79, 1.6, 13.86], [4.18, 4.02, 13.86], [5.58, 1.6, 13.88], [1.4, 4.03, 13.86], [5.56, 3.22, 16.11], [4.19, 0.79, 16.16], [2.78, 3.22, 16.11], [1.38, 0.8, 16.17], [0.0, 0.0, 18.45], [1.38, 2.4, 18.41], [2.78, 0.05, 18.41], [4.16, 2.38, 18.43], [0.0, 6.44, 7.11], [1.39, 8.85, 7.11], [2.79, 6.44, 7.11], [4.18, 8.85, 7.11], [2.78, 8.05, 9.3], [1.39, 5.64, 9.32], [5.58, 8.04, 9.32], [4.19, 5.64, 9.32], [2.79, 4.83, 11.6], [4.18, 7.24, 11.6], [0.0, 4.83, 11.6], [1.39, 7.24, 11.6], [0.01, 6.45, 13.85], [1.39, 8.85, 13.89], [2.79, 6.44, 13.88], [4.18, 8.85, 13.89], [2.78, 8.05, 16.15], [1.39, 5.63, 16.15], [0.0, 8.05, 16.19], [4.19, 5.65, 16.13], [2.88, 4.81, 18.28], [4.19, 7.25, 18.49], [5.57, 4.8, 18.38], [1.34, 7.2, 18.5], [3.96, 5.0, 31.29], [4.9, 2.57, 30.37], [4.91, 7.42, 30.37], [2.04, 1.65, 30.63], [2.05, 8.34, 30.62], [0.98, 4.99, 29.93], [4.89, 0.17, 28.86], [0.82, 7.4, 28.06], [0.83, 2.6, 28.06], [3.59, 6.45, 28.06], [3.6, 3.53, 28.05], [2.37, 0.17, 27.37], [0.79, 5.0, 26.39], [2.33, 2.59, 25.63], [2.33, 7.4, 25.63], [5.12, 1.64, 25.64], [5.12, 8.35, 25.63], [3.86, 4.99, 24.91], [2.29, 0.18, 23.9], [3.82, 7.45, 23.19], [3.86, 2.54, 23.18], [0.95, 6.52, 23.37], [0.99, 3.48, 23.28], [5.49, 0.18, 22.13], [3.88, 4.99, 21.58], [5.45, 2.72, 20.59], [5.4, 7.33, 20.77], [2.7, 1.73, 20.6], [2.69, 8.18, 20.56], [1.25, 5.09, 20.66]], "relaxed_positions_A": [[2.79, 1.61, 7.11], [4.18, 4.02, 7.11], [0.0, 1.61, 7.11], [1.39, 4.02, 7.11], [5.57, 3.22, 9.3], [4.18, 0.81, 9.32], [2.79, 3.21, 9.32], [1.4, 0.81, 9.32], [5.58, 0.0, 11.6], [1.39, 2.41, 11.6], [2.79, 0.0, 11.6], [4.18, 2.41, 11.6], [2.79, 1.6, 13.87], [4.19, 4.02, 13.87], [5.58, 1.61, 13.88], [1.39, 4.03, 13.87], [5.57, 3.22, 16.13], [4.19, 0.79, 16.17], [2.78, 3.23, 16.12], [1.38, 0.8, 16.18], [0.0, 0.0, 18.43], [1.39, 2.39, 18.44], [2.78, 0.04, 18.44], [4.15, 2.37, 18.42], [0.0, 6.44, 7.11], [1.39, 8.85, 7.11], [2.79, 6.44, 7.11], [4.18, 8.85, 7.11], [2.78, 8.05, 9.3], [1.39, 5.64, 9.32], [5.58, 8.04, 9.32], [4.19, 5.64, 9.32], [2.79, 4.83, 11.6], [4.18, 7.24, 11.6], [0.0, 4.83, 11.6], [1.39, 7.24, 11.6], [0.0, 6.44, 13.87], [1.4, 8.85, 13.89], [2.79, 6.44, 13.88], [4.18, 8.84, 13.89], [2.78, 8.05, 16.16], [1.4, 5.63, 16.16], [-0.0, 8.05, 16.19], [4.19, 5.64, 16.15], [2.87, 4.81, 18.3], [4.2, 7.26, 18.48], [5.56, 4.79, 18.39], [1.35, 7.2, 18.5], [3.98, 4.97, 31.3], [4.93, 2.55, 30.38], [4.93, 7.4, 30.38], [2.06, 1.62, 30.64], [2.07, 8.31, 30.63], [1.0, 4.97, 29.94], [4.91, 0.14, 28.86], [0.84, 7.37, 28.07], [0.85, 2.57, 28.07], [3.62, 6.43, 28.07], [3.62, 3.51, 28.06], [2.39, 0.14, 27.38], [0.82, 4.97, 26.4], [2.35, 2.57, 25.64], [2.36, 7.38, 25.64], [5.14, 1.62, 25.65], [5.15, 8.33, 25.64], [3.87, 4.97, 24.93], [2.29, 0.16, 23.88], [3.82, 7.42, 23.18], [3.86, 2.52, 23.15], [0.98, 6.51, 23.36], [1.02, 3.46, 23.27], [5.46, 0.16, 22.18], [3.89, 4.97, 21.59], [5.45, 2.67, 20.59], [5.4, 7.32, 20.75], [2.73, 1.7, 20.59], [2.71, 8.15, 20.56], [1.23, 5.06, 20.65]], "largest_force_eV_per_A": 0.018}, "run_times": ["structure search with the learned potential PET-MAD and D3 (78 atoms): 214 s on 16 vCPUs (AMD EPYC).", "r²SCAN+rVV10 relaxation of a slab in our DFT code, 7 runs (30 to 78 atoms): 54 to 346 s each on 16 vCPUs (Intel Xeon).", "r²SCAN+rVV10 single point of a slab in our DFT code, 7 runs (30 to 78 atoms): 29 to 317 s each on 16 vCPUs (Intel Xeon)."]}